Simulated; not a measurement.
{"formula": "TaO2", "space_group": "P4_2/mnm", "property": "core-level binding energy in X-ray photoemission", "of": {"line": "Ta 4f7/2"}, "method": {"name": "HSE06 without the valence electrons' spin–orbit coupling, with a core electron lifted to the Fermi level on one atom in a supercell of 48 atoms, and the valence electrons relaxed (ΔSCF)", "program": "dft", "known_error": "In our tests without moments, this calculation in HSE06 put 15 measured lines of elements past Ti too low by 0.4 to 2.8 eV, so only differences between one element's crystals should be set against measurements."}, "notes": ["By the DFT code's own estimate, its PAW data for the atom with the hole could move these energies by up to 0.25 eV.", "The energies are the calculation's own, with no measured line to set their scale. In the supercell, the DFT code's search for a lower state of the electrons was off. Satellites, vibrations and surfaces are left out.", "The remaining notes are on the crystal's structure and ground state.", "A real form can lie above another if it is made at high pressure or temperature. DFT can also misrank two forms, as r²SCAN puts rutile above anatase, and hcp Co above bcc."], "values": {"binding_energy_from_the_fermi_level_eV": 23.76, "counted_from": "the Fermi level"}, "structure": {"cell": {"a": 4.964, "c": 2.852}, "sites": [["Ta", "2a", 0, 0, 0], ["O", "4f", 0.285, 0.285, 0]], "relaxed_in": "r²SCAN", "starting_structure": "a calculated one from the Materials Project"}, "ground_state": {"method": "r²SCAN", "program": "dft", "energy_above_hull_meV_per_atom": 84, "magnetic_order": "none"}, "notes_on_the_results": {"notes": ["The same calculation in plain r²SCAN gives 24.61 eV. Part of that difference is the core's own, and alike in all of the element's crystals.", "The remaining notes are on the crystal's structure and ground state.", "Another structure of this formula, in space group I4_1/a, lies 45 meV per atom below the crystal."]}, "run_times": {"this_property": ["HSE06 single point (6 atoms, 600 k-points): 37 s on 16 vCPUs (AMD EPYC).", "HSE06 ΔSCF core-level binding energy from a ground state and a spin-polarised core-hole run (48 atoms, 75 k-points): 25 min on 32 vCPUs (AMD EPYC).", "r²SCAN single point (6 atoms, 600 k-points): 6 s on 4 vCPUs (AMD EPYC).", "r²SCAN ΔSCF core-level binding energy from a ground state and a spin-polarised core-hole run (48 atoms, 75 k-points): 81 s on 16 vCPUs (AMD EPYC).", "Together these used 14 vCPU-hours."]}}